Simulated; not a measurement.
{"material": "P6₃/mmc Ti₂GaN(0001) on Fd-3m LaPt₂(110)", "family": "joints between two conductors", "design": {"substrate": "LaPt2", "film": "Ti2GaN", "fit": 1}, "method": "One abrupt interface between two stoichiometric slabs in vacuum, at 0 K, with the film strained to the substrate. Indices are on the axes of each space group's standard setting. Each crystal was relaxed beforehand in r²SCAN+rVV10 in VASP. The learned potential PET-MAD ranked its faces and endings, and with D3 chose the arrangement, and but for magnetic metals and some other magnets set the film's thinning and inner displacements and each slab's far face, which DFT holds as they are. r²SCAN+rVV10 in our DFT code (PAW, 480 eV, dipole correction) relaxed up to 6 Å on each side of the interface, and the same atoms of each slab alone, for up to three pairs of endings. The values are those of the pair with the highest work of separation less the cost of its two cuts, which is the potential's less what the bare slabs gain in DFT.", "check_against_measurements": {"summary": "The works were compared with published values for 30 pairs. The 6 pairs of solid elements, whose values rest on estimated surface energies, were 0.27 J/m² off (root mean square), but the 24 of a metal on a carbide, nitride or boride, mostly measured as liquid drops and then raised by 28% (the median by which the solid metals' calculated surface energies exceed their liquids' measured surface tensions), were 1.3 J/m² too high on average, and their differences hardly beat predicting none (1.15 against 1.26 J/m²). The work functions of 41 faces, nearly all of elements, were 0.31 eV off, and 0.11 eV too low on average. Works between other compounds, and the distance, are unchecked. About a fifth of the library was added after this comparison: most of its magnets, ordered alloys and semimetals, every crystal of over 24 atoms, and those with Pr, Nd or a noble gas.", "properties": {"work of separation": {"bar": "missed, with an error in a change of 1.18 J/m², against a bar of 0.45 and 1.44 for predicting no change", "least_change_taken_as_resolved": "1.45 J/m²"}, "contact potential": {"bar": "missed, with an error in a change of 0.41 eV, against a bar of 0.30 and 0.82 for predicting no change", "least_change_taken_as_resolved": "0.45 eV"}}}, "warnings": ["Nothing tests how far the two crystals would react in time, or whether this interface could be grown. Other faces, endings or oxygen contents can give very different values."], "caution": "Some of these results are doubtful; see the notes after them.", "substrate": {"formula": "LaPt2", "space_group": "Fd-3m", "lattice_lengths_A": [7.801, 7.801, 7.801], "face": "(110)", "cells_in_the_ending": 1, "outer_planes_before_relaxing": "Pt₂, La₂Pt₂ at 1.4 Å, Pt₂ at 2.8 Å", "on_the_relaxed_bare_face": "each element's outermost atom lies at a depth of 0.0 Å for La and 0.3 Å for Pt", "bare_work_function_eV": 3.39}, "film": {"formula": "Ti2GaN", "space_group": "P6_3/mmc", "lattice_lengths_A": [2.993, 2.993, 13.243], "face": "(0001)", "cells_in_the_ending": 1, "outer_planes_before_relaxing": "Ti, N at 1.2 Å, Ti at 2.3 Å", "on_the_relaxed_bare_face": "each element's outermost atom lies at a depth of 0.0 Å for Ti, 1.1 Å for N and 4.4 Å for Ga", "note": "The lattice lengths are the unstrained crystal's, and the bare levels the strained film's.", "bare_work_function_eV": 4.88}, "fit": "11 cells of Ti₂GaN(0001) on 2 of LaPt₂(110), with [5-4-10] along [001], in 86.1 Å² and 148 atoms; the film is strained by +3.7% and −2.8% in the plane and −0.2% along its normal", "values": {"work_of_separation_J_per_m2": 3.89, "shortest_distance_across_A": 2.4, "contact_potential_eV": 1.49}, "standard_errors": {}, "definitions": {"work_of_separation_J_per_m2": "The energy to part the interface into two relaxed slabs, with the film still strained.", "shortest_distance_across_A": "The shortest distance between an atom of the substrate and one of the film.", "contact_potential_eV": "The film's work function less the substrate's, on the bare faces that join."}, "search": ["the learned potential PET-MAD, with D3's dispersion, relaxed 64 placings of 6 pairs of endings, and has a work of separation of 4.45 J/m² for this one", "LaPt₂ ends, before relaxing and in one cell of its face, in Pt₂, La₂Pt₂ at 1.4 Å, Pt₂ at 2.8 Å", "Ti₂GaN ends, before relaxing and in one cell of its face, in Ti, N at 1.2 Å, Ti at 2.3 Å"], "other_endings": ["in the same DFT with LaPt₂ ending in Pt, La₂Pt₂ at 1.4 Å, Pt₂ at 2.8 Å (the cut goes through a plane of Pt₂, and leaves it partly filled, with Pt), which ranks 0.50 J/m² behind: contact potential +1.12 eV and work of separation 3.36 J/m², with a bare work function of 3.76 eV for LaPt₂ and Ti–Pt nearest across (its joined cell's furthest atom, of Pt, moved 0.64 Å)", "in the same DFT with LaPt₂ ending in La₂Pt₂, Pt₂ at 1.4 Å, La₂Pt₂ at 2.8 Å, which ranks 0.96 J/m² behind: contact potential +2.14 eV and work of separation 2.97 J/m², with a bare work function of 2.74 eV for LaPt₂ and Ti–Pt nearest across (its joined cell's furthest atom, of La, moved 0.35 Å)"], "bonding": "shortest distance across 2.40 Å (Ti–Pt, the film's atom first); contacts within 1.17 times their covalent radii and 0.7 Å of both atoms' shortest: Ti–Pt 24.4 per nm² at 2.40–3.31 Å, Ti–La 2.3 per nm² at 3.28–3.35 Å", "structure": {"cell_A": [[0.0, 7.801, 0.0], [-11.032, 0.0, 0.0], [0.0, 0.0, 38.4]], "symbols": "La La Pt Pt Pt Pt La La Pt Pt Pt Pt La La Pt Pt Pt Pt La La Pt Pt Pt Pt La La Pt Pt Pt Pt La La Pt Pt Pt Pt La La Pt Pt Pt Pt La La Pt Pt Pt Pt La La Pt Pt Pt Pt La La Pt Pt Pt Pt Ga Ti N Ti Ga Ti N Ti Ga Ti N Ti Ga Ti N Ti Ga Ti N Ti Ga Ti N Ti Ga Ti N Ti Ga Ti N Ti Ga Ti N Ti Ga Ti N Ti Ga Ti N Ti Ga Ti N Ti Ga Ti N Ti Ga Ti N Ti Ga Ti N Ti Ga Ti N Ti Ga Ti N Ti Ga Ti N Ti Ga Ti N Ti Ga Ti N Ti Ga Ti N Ti Ga Ti N Ti", "substrate_atoms": 60, "positions_from_the_learned_potential_A": [[-5.52, 2.16, 6.56], [-2.76, 7.6, 6.57], [-1.37, 4.87, 7.08], [-4.13, 4.88, 7.08], [-2.76, 2.64, 7.73], [-5.52, 7.11, 7.73], [-2.75, 5.9, 9.52], [-5.51, 3.84, 9.52], [-4.13, 0.97, 9.38], [-1.37, 0.98, 9.37], [-5.51, 6.85, 10.79], [-2.76, 2.9, 10.8], [-5.52, 1.95, 12.18], [-2.76, 0.0, 12.18], [-1.38, 4.88, 12.18], [-4.14, 4.88, 12.18], [-2.76, 2.93, 13.55], [-5.52, 6.83, 13.55], [-2.76, 5.86, 15.0], [-5.51, 3.92, 14.96], [-4.15, 0.96, 14.95], [-1.39, 0.99, 14.93], [-5.48, 6.65, 16.28], [-2.83, 3.0, 16.27], [-5.46, 2.18, 17.77], [-2.88, 7.68, 17.83], [-1.45, 4.96, 17.71], [-4.21, 4.97, 18.45], [-2.45, 2.81, 18.91], [-5.8, 7.23, 18.89], [-11.03, 2.16, 6.56], [-8.28, 7.6, 6.57], [-6.89, 4.87, 7.08], [-9.65, 4.88, 7.08], [-8.27, 2.64, 7.73], [-0.0, 7.11, 7.73], [-8.27, 5.9, 9.52], [-11.03, 3.84, 9.52], [-9.64, 0.97, 9.38], [-6.89, 0.98, 9.37], [-11.03, 6.85, 10.79], [-8.27, 2.9, 10.8], [0.0, 1.95, 12.18], [-8.27, 0.0, 12.18], [-6.9, 4.88, 12.18], [-9.65, 4.88, 12.18], [-8.27, 2.93, 13.55], [0.0, 6.83, 13.55], [-8.26, 5.8, 14.87], [-0.01, 3.91, 15.01], [-9.64, 0.98, 14.93], [-6.9, 0.95, 14.96], [-11.01, 6.72, 16.21], [-8.24, 3.06, 16.28], [-11.01, 1.91, 17.68], [-8.38, 7.39, 17.7], [-7.06, 4.72, 18.64], [-9.79, 4.56, 18.56], [-8.27, 2.18, 18.82], [-0.13, 7.01, 18.86], [-5.18, 2.59, 31.84], [-6.51, 1.43, 29.68], [-4.84, 0.96, 28.54], [-5.18, 2.62, 27.39], [-6.5, 1.46, 25.26], [-5.2, 2.61, 23.12], [-4.88, 0.93, 22.01], [-6.56, 1.37, 20.8], [-7.19, 4.72, 31.84], [-8.52, 3.55, 29.68], [-6.85, 3.09, 28.54], [-7.18, 4.75, 27.39], [-8.51, 3.59, 25.26], [-7.17, 4.73, 23.12], [-6.85, 3.08, 21.94], [-8.53, 3.61, 20.82], [-6.18, 7.55, 31.84], [-7.52, 6.39, 29.68], [-5.84, 5.93, 28.54], [-6.18, 7.59, 27.39], [-7.5, 6.42, 25.26], [-6.19, 7.57, 23.13], [-5.84, 5.9, 21.98], [-7.48, 6.37, 20.86], [-10.19, 4.01, 31.84], [-0.5, 2.84, 29.68], [-9.86, 2.38, 28.54], [-10.19, 4.04, 27.39], [-0.48, 2.88, 25.26], [-10.19, 4.04, 23.11], [-9.86, 2.39, 21.95], [-0.53, 2.89, 20.84], [-9.19, 6.84, 31.84], [-10.53, 5.68, 29.68], [-8.85, 5.22, 28.54], [-9.19, 6.88, 27.39], [-10.51, 5.71, 25.26], [-9.18, 6.89, 23.12], [-8.84, 5.24, 22.0], [-10.5, 5.69, 20.88], [-8.19, 1.88, 31.84], [-9.52, 0.72, 29.68], [-7.85, 0.25, 28.54], [-8.18, 1.91, 27.39], [-9.51, 0.75, 25.26], [-8.19, 1.92, 23.09], [-7.86, 0.25, 21.96], [-9.55, 0.72, 20.8], [-2.17, 3.3, 31.84], [-3.5, 2.14, 29.68], [-1.83, 1.67, 28.54], [-2.17, 3.33, 27.39], [-3.49, 2.17, 25.26], [-2.17, 3.36, 23.11], [-1.84, 1.7, 22.02], [-3.55, 2.1, 20.93], [-1.17, 6.14, 31.84], [-2.5, 4.97, 29.68], [-0.83, 4.51, 28.54], [-1.16, 6.17, 27.39], [-2.49, 5.0, 25.26], [-1.17, 6.16, 23.11], [-0.85, 4.53, 21.93], [-2.54, 4.98, 20.69], [-0.17, 1.17, 31.84], [-1.5, 0.01, 29.68], [-10.86, 7.34, 28.54], [-0.16, 1.2, 27.39], [-1.49, 0.04, 25.26], [-0.15, 1.23, 23.13], [-10.86, 7.35, 22.03], [-1.47, 0.07, 20.87], [-4.18, 5.43, 31.84], [-5.51, 4.26, 29.68], [-3.84, 3.8, 28.54], [-4.17, 5.46, 27.39], [-5.5, 4.3, 25.26], [-4.16, 5.44, 23.12], [-3.84, 3.8, 21.96], [-5.5, 4.26, 20.77], [-3.17, 0.46, 31.84], [-4.51, 7.1, 29.68], [-2.84, 6.64, 28.54], [-3.17, 0.5, 27.39], [-4.5, 7.13, 25.26], [-3.16, 0.48, 23.14], [-2.79, 6.62, 21.98], [-4.46, 7.08, 20.92]], "relaxed_positions_A": [[-5.52, 2.16, 6.56], [-2.76, 7.6, 6.57], [-1.37, 4.87, 7.08], [-4.13, 4.88, 7.08], [-2.76, 2.64, 7.73], [-5.52, 7.11, 7.73], [-2.75, 5.9, 9.52], [-5.51, 3.84, 9.52], [-4.13, 0.97, 9.38], [-1.37, 0.98, 9.37], [-5.51, 6.85, 10.79], [-2.76, 2.9, 10.8], [-5.52, 1.95, 12.18], [-2.76, 0.0, 12.18], [-1.38, 4.88, 12.18], [-4.14, 4.88, 12.18], [-2.76, 2.93, 13.55], [-5.52, 6.83, 13.55], [-2.75, 5.88, 14.98], [-5.51, 3.89, 14.99], [-4.16, 0.97, 14.93], [-1.39, 0.98, 14.92], [-5.48, 6.68, 16.27], [-2.82, 2.95, 16.26], [-5.49, 2.15, 17.8], [-2.93, 7.71, 17.84], [-1.48, 4.98, 17.55], [-4.22, 4.92, 18.34], [-2.42, 2.9, 18.91], [-5.82, 7.14, 18.89], [-11.03, 2.16, 6.56], [-8.28, 7.6, 6.57], [-6.89, 4.87, 7.08], [-9.65, 4.88, 7.08], [-8.27, 2.64, 7.73], [-0.0, 7.11, 7.73], [-8.27, 5.9, 9.52], [-11.03, 3.84, 9.52], [-9.64, 0.97, 9.38], [-6.89, 0.98, 9.37], [-11.03, 6.85, 10.79], [-8.27, 2.9, 10.8], [0.0, 1.95, 12.18], [-8.27, 0.0, 12.18], [-6.9, 4.88, 12.18], [-9.65, 4.88, 12.18], [-8.27, 2.93, 13.55], [0.0, 6.83, 13.55], [-8.25, 5.8, 14.89], [0.0, 3.9, 15.02], [-9.64, 0.98, 14.91], [-6.9, 0.95, 14.96], [-10.98, 6.77, 16.2], [-8.25, 3.02, 16.27], [-11.03, 1.86, 17.69], [-8.41, 7.36, 17.73], [-7.09, 4.69, 18.58], [-9.84, 4.55, 18.57], [-8.31, 2.19, 18.82], [-0.26, 6.92, 18.86], [-5.16, 2.64, 31.86], [-6.49, 1.47, 29.71], [-4.82, 1.01, 28.56], [-5.16, 2.67, 27.41], [-6.48, 1.51, 25.28], [-5.17, 2.65, 23.13], [-4.85, 0.97, 22.03], [-6.52, 1.39, 20.82], [-7.17, 4.76, 31.86], [-8.5, 3.6, 29.71], [-6.83, 3.14, 28.56], [-7.16, 4.8, 27.41], [-8.49, 3.63, 25.28], [-7.15, 4.76, 23.13], [-6.82, 3.1, 21.94], [-8.49, 3.63, 20.82], [-6.16, 7.6, 31.86], [-7.5, 6.44, 29.71], [-5.82, 5.97, 28.56], [-6.16, 7.63, 27.41], [-7.48, 6.47, 25.28], [-6.17, 7.6, 23.15], [-5.81, 5.93, 21.99], [-7.46, 6.39, 20.87], [-10.18, 4.06, 31.86], [-0.48, 2.89, 29.71], [-9.84, 2.43, 28.56], [-10.17, 4.09, 27.41], [-0.46, 2.92, 25.28], [-10.17, 4.07, 23.12], [-9.84, 2.41, 21.96], [-0.52, 2.9, 20.84], [-9.17, 6.89, 31.86], [-10.51, 5.73, 29.71], [-8.83, 5.27, 28.56], [-9.17, 6.93, 27.41], [-10.49, 5.76, 25.28], [-9.16, 6.92, 23.14], [-8.83, 5.25, 22.01], [-10.48, 5.72, 20.88], [-8.17, 1.93, 31.86], [-9.5, 0.77, 29.71], [-7.83, 0.3, 28.56], [-8.17, 1.96, 27.41], [-9.49, 0.8, 25.28], [-8.17, 1.94, 23.11], [-7.84, 0.28, 21.97], [-9.52, 0.76, 20.82], [-2.15, 3.35, 31.86], [-3.49, 2.18, 29.71], [-1.81, 1.72, 28.56], [-2.15, 3.38, 27.41], [-3.47, 2.22, 25.28], [-2.15, 3.4, 23.13], [-1.83, 1.73, 22.04], [-3.52, 2.13, 20.9], [-1.15, 6.18, 31.86], [-2.48, 5.02, 29.71], [-0.81, 4.56, 28.56], [-1.14, 6.22, 27.41], [-2.47, 5.05, 25.28], [-1.15, 6.18, 23.12], [-0.82, 4.55, 21.93], [-2.51, 5.0, 20.7], [-0.15, 1.22, 31.86], [-1.48, 0.06, 29.71], [-10.84, 7.39, 28.56], [-0.14, 1.25, 27.41], [-1.47, 0.09, 25.28], [-0.13, 1.26, 23.15], [-10.85, 7.38, 22.05], [-1.46, 0.1, 20.87], [-4.16, 5.47, 31.86], [-5.49, 4.31, 29.71], [-3.82, 3.85, 28.56], [-4.15, 5.51, 27.41], [-5.48, 4.34, 25.28], [-4.15, 5.47, 23.12], [-3.82, 3.83, 21.95], [-5.48, 4.3, 20.74], [-3.16, 0.51, 31.86], [-4.49, 7.15, 29.71], [-2.82, 6.68, 28.56], [-3.15, 0.54, 27.41], [-4.48, 7.18, 25.28], [-3.15, 0.51, 23.16], [-2.78, 6.66, 21.99], [-4.45, 7.14, 20.91]], "largest_force_eV_per_A": 0.055}, "notes_on_the_results": {"warnings": ["Alone, the slab of LaPt₂ has rearranged, moving an atom of La by 1.7 Å. Its bare levels are that slab's, and the work is measured against it."]}, "run_times": ["structure search with the learned potential PET-MAD and D3 (148 atoms): 397 s on 16 vCPUs (AMD EPYC).", "r²SCAN+rVV10 relaxation of a slab in our DFT code, 7 runs (60 to 148 atoms): 91 to 545 s each on 16 vCPUs (Intel Xeon).", "r²SCAN+rVV10 single point of a slab in our DFT code, 6 runs (60 to 148 atoms): 70 to 794 s each on 16 vCPUs (AMD EPYC, Intel Xeon).", "r²SCAN+rVV10 single point of a slab in our DFT code (60 atoms): 461 s on 16 vCPUs (Intel Xeon)."]}